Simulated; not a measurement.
{"film": "amorphous In–Zn oxide (In:Zn = 1:3)", "defect": "an oxygen vacancy", "method": "Plane-wave PAW DFT in VASP 6.6.1, with the potentials In_d, Ga_d_GW, Zn, O and H, at 450 eV, in a periodic amorphous cell of about 72 metal atoms, made self-consistent at the one k-point (¼, ¼, ¼). Each run begins with a rough one in PBEsol, which in a charged cell gives a BRMIX warning, as it starts from neutral atoms. Every run is a single point at a structure that r²SCAN relaxed in our DFT code, in a cell that a learned potential had quenched. A defect's structure is a minimum from a search about one site. It needn't be the lowest there, nor its charge the stable one. The cell has one defect for about 100 O, and a uniform background cancels any charge. Its O are matched to the perfect film's by the least movement, which also names any vacant site, and a distance from the defect is from the nearest of that site and its H. r²SCAN and LAK are meta-GGAs, and HSE06 is a screened hybrid. A shift is a core electron's binding energy, as XPS sees it, less its element's mean in the perfect cell. An initial-state shift has no hole, and is that of the depth of r²SCAN's 1s level, for the metals too. A shift with the hole comes from the cost in total energy of taking an electron from one atom's O 1s, In 3d, Ga 2p or Zn 2p shell and out of the cell, while the valence electrons relax, without spin, and the atoms and the other core electrons are held. That cost less the 1s level's depth is set against its mean over eight O, or two atoms of that metal, drawn at random from the perfect cell, and the difference is added to the initial-state shift. A defect's cell is aligned with the perfect one on the levels of the half of the atoms that lie furthest from the defect. The atoms described are any hydroxyl's O, the nearest metal to any H on metal and, where electrons are trapped, the nearby metal or pair of metals whose spheres gain most s electrons in r²SCAN. Beside an H, those must also match the metals that hold the electrons in our DFT code. If that leaves no O or no metal, the most changed one is added, which is that within 4 Å whose 1s level the defect moves most, up or down. In, Ga and Zn count as bonded to O within 2.65, 2.35 and 2.5 Å, and to H within 2.45, 2.2 and 2.25, and H to O within 1.3.", "film's_making": "The film is modelled by 7 cubic, periodic and stoichiometric cells of 153 atoms, with no surface and no hydrogen of their own. A learned potential cooled each from a melt, at 30 K/ps from 1,900 to 700 K, at no pressure. Most compositions were cooled more slowly, but those like this one then tend to crystallise. 3 more of this film's cells were dropped for beginning to crystallise. r²SCAN relaxed the cells to zero pressure, though a cube keeps a shear stress of about 1 GPa, and aged them: it put a vacancy (neutral, and +2) or a proton at each O, or a hydride beside each metal atom, relaxed, undid that and relaxed again, and kept any form that was over 0.04 eV lower with no O–O or metal–metal bond. A wider search can still find lower ones. A sputtered or ALD film isn't made so, and its structure may differ.", "known_errors": "An initial-state shift can have the wrong sign beside a defect: in our first 450 or so defects, r²SCAN's hole added 0.4 to 1.0 eV at a hydroxyl, and took 0.3 to 1.0 eV from a metal with trapped electrons, 0.2 ± 0.1 from a hydride's metal and 0.1 ± 0.2 from an O beside a vacancy. Beside a charged defect that was alone, with no free carriers, the shifts would be roughly 0.2 eV higher for each positive charge and lower for each negative one, which can be 100% of them, and that isn't added. The few drawn atoms leave the zero of the shifts with a hole unsure by about 0.04 eV, or 8% of a shift of 0.5 eV. In five defects' cells, a cutoff of 600 eV or four k-points moved r²SCAN's shifts by at most 0.01 eV, or 2% of their mean size. Between gases, such shifts were within about 5% of those of PySCF with all electrons, though each metal had only two or three gases. No larger cell was tried, and no second code has repeated a film.", "lab_check": "Against hydroxyls' measured O 1s shifts in eight crystalline hydroxides and oxyhydroxides, r²SCAN's were 14% (0.16 eV) off on average, mostly too small, which passes our bar of 25%. LAK's and HSE06's were 12% off. In amorphous InGaZnO₄, ZnGa₂O₄ and ZnAl₂O₄, seven separations of O 1s from a metal's line, less the same in that metal's own oxide, were 92% (0.23 eV) off in r²SCAN, which misses that bar, though the sources themselves scatter by 0.1 to 0.3 eV. The shifts of metal–metal bonds in GaSe and InSe had the right sign and were 33% too small, but are too few for a test. No shift at a vacancy or a hydride was checked.", "series": "XPS shifts: oxygen vacancies in amorphous In–Zn oxide (In:Zn = 1:3)", "cell": {"name": "cell 6, site 133", "atoms_with_no_defect": "In18 Zn54 O81", "side_Å": 12.46, "film's_density_g/cm³": 6.03}, "charge": "0", "metals_about_the_vacant_site_in_the_perfect_film": "In2Zn", "atoms_within_4_Å_of_the_defect_or_described_below,_by_their_numbers_in_this_cell,_xyz_in_Å": "the vacant site: 0.00 0.00 0.00; In 16: -0.20 1.69 1.00; In 3: -2.02 -0.48 0.25; Zn 57: -0.35 0.20 -2.61; O 143: 1.86 2.02 0.45; Zn 29: 2.75 0.26 0.65; O 130: 0.34 -0.92 2.77; O 89: -2.28 1.17 1.59; O 103: 0.36 1.98 -2.25; O 148: -2.20 -0.06 -2.12; O 125: -1.66 -2.39 1.41; O 87: 2.88 -1.68 0.55; Zn 40: 2.13 2.15 -1.58; Zn 35: 1.62 -2.14 2.14; O 88: 0.91 -1.19 -3.10; O 105: 3.14 0.48 -1.46; O 121: 0.37 -3.47 -1.01; O 119: -1.18 3.50 0.27; O 139: -0.11 2.22 3.08; Zn 58: -0.48 -3.75 0.73; Zn 38: 1.00 0.57 3.69; Zn 31: 0.00 -2.86 -2.79; Zn 30: -0.73 3.58 -1.62", "about_this_form": ["In r²SCAN this form's highest filled level lies over the conduction edge or within 0.3 eV of it, so in a larger cell the band may take its electrons."], "atoms": [{"line": "O 1s of atom 130", "is": "the most changed O within 4 Å", "neighbours_(and_how_many_O_each_metal_has)": "Zn at 1.87 Å (4 O), Zn at 1.88 Å (4 O), Zn at 1.93 Å (4 O)", "from_the_defect_Å": 2.94, "in_the_perfect_film": "Zn at 1.85 Å (4 O), Zn at 1.87 Å (4 O), Zn at 1.89 Å (4 O)", "moved_from_there_Å": 0.27, "initial-state_shift_in_r²SCAN_eV": -0.43, "of_which_the_change_from_the_perfect_film_eV": 0.22, "shift_with_the_hole_eV": {"r²SCAN": -0.42, "LAK": -0.46, "HSE06": -0.53}}, {"line": "In 3d of atom 3", "is": "a metal with a share of the trapped electrons", "neighbours": "O at 2.14, 2.18, 2.26 and 2.41 Å; nearest metal In at 2.93 Å", "from_the_defect_Å": 2.09, "in_the_perfect_film": "O at 2.09, 2.13, 2.16, 2.19 and 2.31 Å; nearest metal Zn at 2.99 Å", "moved_from_there_Å": 0.06, "s_electrons_gained_in_r²SCAN": 0.12, "initial-state_shift_in_r²SCAN_eV": 0.37, "of_which_the_change_from_the_perfect_film_eV": 0.21, "shift_with_the_hole_eV": {"r²SCAN": -0.49, "LAK": -0.52, "HSE06": -0.62}}, {"line": "In 3d of atom 16", "is": "a metal with a share of the trapped electrons", "neighbours": "O at 2.14, 2.16, 2.17 and 2.22 Å; nearest metal In at 2.93 Å", "from_the_defect_Å": 1.98, "in_the_perfect_film": "O at 2.11, 2.12, 2.13, 2.15 and 2.20 Å; nearest metal Zn at 3.11 Å", "moved_from_there_Å": 0.17, "s_electrons_gained_in_r²SCAN": 0.07, "initial-state_shift_in_r²SCAN_eV": 0.28, "of_which_the_change_from_the_perfect_film_eV": 0.39, "shift_with_the_hole_eV": {"r²SCAN": -0.52, "LAK": -0.56, "HSE06": -0.65}}], "other_atoms_within_4_Å": {"columns": "the atom (and its neighbours), its distance from the defect in Å, its initial-state shift in r²SCAN, and the change in that from the perfect film, in eV", "rows": ["Zn 57 (4 O) 2.64 0.21 0.44", "O 143 (InZn3) 2.78 0.30 0.19", "Zn 29 (4 O) 2.83 0.34 0.19", "O 89 (In3Zn) 3.01 -0.43 -0.06", "O 103 (Zn4) 3.02 -0.05 0.10", "O 148 (InZn3) 3.05 0.23 0.00", "O 125 (InZn3) 3.23 0.12 -0.08", "O 87 (InZn3) 3.38 0.06 0.01", "Zn 40 (4 O) 3.42 -0.06 0.01", "Zn 35 (4 O) 3.43 -0.08 0.08", "O 88 (InZn3) 3.44 0.24 -0.04", "O 105 (InZn3) 3.49 0.27 0.00", "O 121 (InZn3) 3.63 -0.41 -0.03", "O 119 (In2Zn2) 3.70 0.46 -0.07", "O 139 (InZn3) 3.80 0.12 -0.10", "Zn 58 (4 O) 3.85 -0.14 0.01", "Zn 38 (4 O) 3.87 0.19 0.12", "Zn 31 (4 O) 3.99 -0.35 -0.03", "Zn 30 (4 O) 4.00 -0.03 0.04"]}, "initial-state_shifts_in_r²SCAN_of_the_cell's_80_O": {"mean_change_from_the_perfect_film_of_the_12_within_4_Å_eV": 0.01, "greatest_eV": {"here": 0.77, "at_the_same_sites_in_the_perfect_film": 0.81}, "number_over_+0.8_eV": {"here": 0, "at_the_same_sites_in_the_perfect_film": 1}}, "mean_seconds_for_one_hole_on_16_vCPUs,_with_the_last_two_starting_from_r²SCAN's_orbitals": {"the start in PBEsol": 184, "r²SCAN": 290, "LAK": 388, "HSE06": 1694}, "run_times": ["r²SCAN ground state, with core levels and field gradients, in VASP, 2 runs (152 to 153 atoms): 381 to 536 s each on 16 vCPUs (Intel Xeon).", "single points with a core hole in r²SCAN, then LAK, then HSE06, in VASP, 3 runs (152 atoms): 2,361 to 2,718 s each on 16 vCPUs (AMD EPYC, Intel Xeon).", "LAK ground state, with core levels and field gradients, in VASP (152 atoms): 1,052 s on 16 vCPUs (AMD EPYC).", "HSE06 ground state, with core levels and field gradients, in VASP (152 atoms): 2,911 s on 16 vCPUs (Intel Xeon)."]}